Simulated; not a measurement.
{"formula": "AlP", "space_group": "F-43m", "property": "the optical frequencies, with the atoms that move in each", "method": {"name": "lattice dynamics at Γ, starting from the crystal as relaxed in vdW-DF-cx", "program": "VASP 6.6.1", "run_in": "vdW-DF-cx", "as_run": ["VASP calculated the vibrations at Γ from displacements in vdW-DF-cx, for the relaxed crystal."], "in_general": "The harmonic frequencies at the zone centre of the primitive cell are calculated in the ground state's own method and magnetic order, for a metal or an insulator. They leave out the longitudinal shift, anharmonicity and the rest of the zone, so they can't show that a crystal is stable. Against 15 or more crystals' measurements, r²SCAN's and HSE06's highest frequency was typically 2 or 3% off, more if soft. Our DFT code gives the force constants, or VASP the forces on displaced atoms, from which our own scripts take them. The scripts impose the crystal's symmetry and the acoustic sum rule, and find the modes."}, "notes": ["VASP calculated the vibrations at Γ from displacements in vdW-DF-cx, for the relaxed crystal."], "structure": {"cell": {"a": 5.483}, "sites": [["Al", "4a", 0, 0, 0], ["P", "4c", 0.25, 0.25, 0.25]], "relaxed_in": "vdW-DF-cx", "starting_structure": "a measured one from the Crystallography Open Database"}, "values": {"lowest_optical_vibration_at_Γ_in_cm⁻¹": 434, "highest_vibration_at_Γ_without_the_longitudinal_shift_in_cm⁻¹": 434}, "notes_on_the_results": {"notes": ["Optical vibrations at Γ in cm⁻¹: 434 (×3). Its kinetic energy is 53% Al and 47% P. In a polar crystal these are the transverse frequencies.", "Each element's frequency in cm⁻¹, if one of its atoms moved in every primitive cell, all in step, with the other atoms held, as a root mean square over sites and directions: Al 317 and P 296. That leaves out the forces between an atom and its own copies, the nearest 3.9 Å away, so an atom that moved alone could be far faster. The root mean square of all the frequencies at Γ, with the three acoustic ones as zero, is 307 cm⁻¹."]}, "run_times": {"this_calculation": ["VASP, vdW-DF-cx forces in one displaced cell for Γ phonons, 2 runs (2 atoms, 6×6×6 k-mesh): 10 to 13 s each on 16 vCPUs (AMD EPYC)."]}}